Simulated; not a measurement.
{"formula": "Fe2SnBr8", "space_group": "C2/m", "property": "electric field gradients and quadrupole couplings", "method": {"name": "r²SCAN+U+rVV10 (U = 2.5 eV on Fe)", "program": "dft", "known_error": "In our tests on 74 crystals, none a known magnet or with a U, 83 quadrupole couplings lay typically 10% from the measured ones, but small ones can be far off, and in four salts with nearly degenerate d orbitals Fe's Mössbauer splittings were mostly 1.6 to 3 times too large."}, "notes": ["The gradients are for atoms at rest. Vzz is the tensor's principal value of largest size. A coupling is the size of eQVzz/h, for the isotope's tabulated quadrupole moment Q (Stone, IAEA, INDC(NDS)-0833, 2021). A site's number counts its element's sites in the structure's order.", "Spin–orbit coupling is left out, which can move the gradients at and beside Sn. In our tests it moved some heavy elements' by next to nothing, and Bi's in Bi₂Se₃ by over half.", "The gradients are those of the magnetic state, whose order, uneven filling of the orbitals or slight distortion can give a site a gradient or an asymmetry that the structure's symmetry forbids. Where it makes a site's atoms differ, the largest is given. An NQR line leaves out the hyperfine field of that order, which would split it.", "The remaining notes are on the crystal's structure and ground state.", "In our tests on five chlorides and bromides, the gap in r²SCAN with a U was up to 1.5 eV too narrow.", "r²SCAN+U+rVV10 can choose the wrong magnetic order, or give one to a crystal that really has none."], "structure": {"cell": {"a": 13.889, "b": 7.886, "c": 6.655, "beta": 96.85}, "sites": [["Fe", "4i", 0.185, 0, 0.6314], ["Sn", "2a", 0, 0, 0], ["Br", "4i", 0.182, 0, 0.2743], ["Br", "4i", 0.3458, 0, 0.7662], ["Br", "8j", 0.0961, 0.2342, 0.7418]], "relaxed_in": "r²SCAN+U+rVV10 (U = 2.5 eV on Fe)", "starting_structure": "a calculated one, made by putting other elements into a structure from the Materials Project or the Crystallography Open Database and relaxing it with the learned potential PET-OMat"}, "values": {"sites": {"Fe": {"Vzz_1e21_V_per_m2": -3.51, "asymmetry": 0.53}, "Sn": {"Vzz_1e21_V_per_m2": -2.41, "asymmetry": 0.61}, "Br1": {"Vzz_1e21_V_per_m2": 23.1, "asymmetry": 0.59, "Vzz_axis": "at 19° to its shortest bond (to Fe)", "isotope": "79Br", "quadrupole_coupling_size_MHz": 172, "highest_NQR_line_MHz": 91.1}, "Br2": {"Vzz_1e21_V_per_m2": 21.6, "asymmetry": 0.0, "Vzz_axis": "towards a neighbouring Fe", "isotope": "79Br", "quadrupole_coupling_size_MHz": 162, "highest_NQR_line_MHz": 80.8}, "Br3": {"Vzz_1e21_V_per_m2": -20.6, "asymmetry": 0.49, "Vzz_axis": "at 89° to its shortest bond (to Fe)", "isotope": "79Br", "quadrupole_coupling_size_MHz": 154, "highest_NQR_line_MHz": 79.8}}}, "ground_state": {"method": "r²SCAN+U+rVV10", "program": "dft", "energy_above_hull_meV_per_atom": 137, "magnetic_order": "antiferromagnetic"}, "notes_on_the_results": {"notes": ["By Löwdin's projections, Br1's p orbital along the axis of Vzz holds 1.68 electrons, and the two across it 1.87 each on average; Br2's p orbital along the axis of Vzz holds 1.70 electrons, and the two across it 1.89 each on average; Br3's p orbital along the axis of Vzz holds 1.92 electrons, and the two across it 1.74 each on average. These counts move charge from anions to cations, so they compare only between sites with like neighbours, and to about 0.03 electron. In our tests an imbalance of under 0.2 electron followed the gradient poorly."]}, "run_times": {"this_property": ["r²SCAN+U+rVV10 single point with electric field gradients (11 atoms, 120 k-points, spin-polarised): 28 s on 16 vCPUs (AMD EPYC).", "r²SCAN+U+rVV10 single point (11 atoms, 120 k-points, spin-polarised): 51 s on 16 vCPUs (AMD EPYC).", "Together these used 21 vCPU-minutes."]}}